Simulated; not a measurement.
{"formula": "Na2TlBiSe4", "space_group": "P2/m", "property": "effective masses", "method": {"name": "r²SCAN+rVV10 without spin–orbit coupling or phonons, as the bare bands' conductivity masses, averaged over each edge's carriers at 300 K", "program": "The DFT code and BoltzTraP2 26.3.1"}, "notes": ["A carrier's mass is the harmonic mean over directions.", "The distance to the next band is the least at one k-point, among the states within 0.1 eV of the edge.", "Spin–orbit coupling on its heavy atoms can change the masses markedly.", "Coordinates of k are in the reciprocal axes of the conventional cell.", "The remaining notes are on the crystal's structure and ground state.", "Without spin–orbit coupling, the gap in r²SCAN+rVV10 of a compound of Pb, Bi or Po can be far wider than the real one, as it is in PbTe and Bi₂Te₃."], "caution": "Some of these results are doubtful; see the notes after them.", "structure": {"cell": {"a": 7.125, "b": 4.125, "c": 7.387, "beta": 108.91}, "sites": [["Na", "1a", 0, 0, 0], ["Na", "1e", 0.5, 0.5, 0], ["Tl", "1f", 0, 0.5, 0.5], ["Bi", "1g", 0.5, 0, 0.5], ["Se", "2m", 0.2365, 0, 0.7334], ["Se", "2n", 0.2488, 0.5, 0.258]], "relaxed_in": "r²SCAN+rVV10", "starting_structure": "a calculated one from the Alexandria database"}, "values": {"electron_mass_mₑ": 0.28, "electron_masses_by_direction_mₑ": {"at 11° from a": 0.25, "along b": 0.26, "at 11° from the normal to the ab plane": 0.35}, "electron_density_of_states_mass_mₑ": 0.41, "effective_density_of_conduction_states_at_300_K_per_cm3": 6.5e+18, "conduction_bottom_at": "zone-boundary point k = (0.5, 0.5, −0.5)", "distance_to_the_next_conduction_band_eV": 2.02, "hole_mass_mₑ": 0.85, "hole_masses_by_direction_mₑ": {"along b": 0.48, "at 17° from the normal to the bc plane": 0.89, "at 17° from c": 3.2}, "hole_density_of_states_mass_mₑ": 2.4, "effective_density_of_valence_states_at_300_K_per_cm3": 9.1e+19, "valence_top_at": "near k = (0.5, 0.16, 0)", "distance_to_the_next_valence_band_eV": 0.32}, "ground_state": {"method": "r²SCAN+rVV10", "program": "dft", "energy_above_hull_meV_per_atom": 19, "magnetic_order": "none"}, "notes_on_the_results": {"notes": ["HSE06 puts the conduction bottom at Γ, so the electrons' masses may differ from these.", "The gap of these bands, 0.12 eV, is well under HSE06's with spin–orbit coupling, 0.38, so a light band's mass is probably too light."], "on_the_method": {"known_error": "These bands' gap is far from HSE06's, which our tests don't cover, and a light band's mass can then be off by a factor of two or more."}}, "run_times": {"this_property": ["r²SCAN+rVV10 single point with band energies, 5 runs (8 atoms, 120 k-points): from 8 s (bands at 78 k-points) to 22 s (bands at 320 k-points) on 16 vCPUs (Intel Xeon), summing to 70 s.", "BoltzTraP2, band interpolation and Boltzmann transport (8 atoms, 3 bands, 590 irreducible k-points): 6 s on 4 vCPUs (Intel Xeon).", "Together these used 19 vCPU-minutes."]}}